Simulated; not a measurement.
{"guest": "Rh", "face": "IrAl(110)", "about": "Rh in place of Al, from the face inwards. That bears on whether it gathers at the face of a growing film of IrAl, or is buried in it. The face was cut from the crystal with a = 3.01 Å, with Al and Ir outermost.", "method": "Plane-wave PAW DFT in VASP 6.6.1, with its usual datasets at 450 eV. rev-vdW-DF2 made the structures, from the proposals of the learned potential PET-MAD. RPBE, BEEF-vdW and r²SCAN+rVV10 are single points on those, with all lengths scaled to each one's own lattice. The face is an ideal one, in a small cell with no other defect, and energies are electronic unless they say otherwise. The slab is Al24Ir24, 10.8 Å thick with its lowest 16 atoms held, in a cell of 0.51 nm² by 24.1 Å. Its k-mesh is 3×3 for structures and 5×5 for energies, which are extrapolated from a Gaussian smearing of 0.2 eV, and have a dipole correction. The slab's runs have no spin, and each state was tested for a magnet from one start in rev-vdW-DF2. Against rev-vdW-DF2's, lengths are +0.8% in RPBE, +0.5% in BEEF-vdW, -0.5% in r²SCAN+rVV10. The guest is counted from solid Rh, and the atom that it replaces from solid Al, which needn't be in equilibrium with this compound.", "search": "One Al atom was replaced in each of 3 of its planes. At each site, PET-MAD relaxed 32 starts up to 1.5 Å off the site, and DFT the lowest one or two that stayed within 2.4 Å of it and left the other atoms on theirs. Any structure in which whole planes of the film had slid was set aside, even if lower, since these values are for the unfaulted film. The guest may be lower between the atoms, on top of the face, or where a neighbour has filled the site, none of which is sought here, and nor is any barrier.", "known_errors": ["Our check against measurements, mostly quoted ones, had only lone atoms in pure metals, with no halogen and only two on a lattice site. It added the interstitials' zero-point energies. For the deepest H's energy against the enthalpy of solution in the bulk, in 14 cases (H), rev-vdW-DF2 was off by a mean 0.11 eV (24% of their mean size), and by 21% in the changes between them, which met our mark. The first figure is 42% in RPBE, 52% in BEEF-vdW and 23% in r²SCAN+rVV10. For the face's state against the deepest, beside the enthalpy of segregation, in 15 cases (C, S, Si and H), rev-vdW-DF2 was off by a mean 0.29 eV (23% of their mean size), and by 56% in the changes between them, which missed our mark. The first figure is 25% in RPBE, 25% in BEEF-vdW and 30% in r²SCAN+rVV10. Those on a lattice site were off by 0.70 eV (50%) and 0.75 eV (79%), against measurements that we had marked beforehand as weak.", "In random samples, the differences between a case's states and tops moved by a mean 0.01 eV (1% of their mean size) and at most 0.10 eV, in 174 cases, with two more k-points each way in rev-vdW-DF2. Lone atoms' formation energies then moved by a mean 0.01 eV (1% of their mean size) and at most 0.14 eV, in 171 cases. The Bader charges' grid wasn't tested.", "Our DFT code, a second code with its own datasets, differed on the energies between states and tops by a mean 0.02 eV (1% of their mean size) and at most 0.14 eV, in 122 cases, and in r²SCAN+rVV10 by a mean 0.02 eV (1% of their mean size) and at most 0.15 eV, in 122 cases. It didn't repeat the formation energies.", "On lattice sites, a larger slab moved those differences in rev-vdW-DF2 by a mean 0.11 eV (13% of their mean size) and at most 0.53 eV, in 18 cases, and the formation energies by a mean 0.09 eV (5% of their mean size) and at most 0.59 eV, in 20 cases.", "Between the atoms, a larger slab moved those differences in rev-vdW-DF2 by a mean 0.08 eV (4% of their mean size) and at most 0.37 eV, in 9 cases, and the formation energies by a mean 0.05 eV (4% of their mean size) and at most 0.20 eV, in 9 cases.", "With three times the starts, on the same potential, 1 of 119 states and 1 of 15 tops were new or over 0.05 eV lower."], "sites": [{"site_under_the_outermost_atoms_Å": 0.0, "the_guest_lies": "in the site", "formation_energy_eV": {"rev-vdW-DF2": 2.69, "RPBE": 2.46, "BEEF-vdW": 2.47, "r²SCAN+rVV10": 2.88, "range": "0.42 eV, 16% of their mean size", "signs": "agree"}, "energy_over_that_at_4.4_Å_eV": {"rev-vdW-DF2": -0.69, "RPBE": -0.83, "BEEF-vdW": -0.84, "r²SCAN+rVV10": -0.86, "range": "0.17 eV, 21% of their mean size", "signs": "agree"}, "in_rev-vdW-DF2": {"move_off_the_site_Å": 0.01, "height_over_the_clean_face's_outermost_atoms_Å": -0.01, "nearest_neighbours_Å": {"Ir": [2.67, 2.67, 2.67, 2.67, 2.74, 2.74], "Al": [2.89, 2.89, 3.09, 3.09]}, "bader_charge_e": -0.12, "largest_move_of_a_film_atom_Å": 0.11, "it_and_its_neighbours_Å": "Rh 0.00 0.00 -0.01; Ir -2.49 -0.92 -0.26; Ir 0.04 2.66 -0.26; Ir -0.04 -2.66 -0.26; Ir 2.50 0.92 -0.26; Ir 1.22 -0.86 -2.31; Ir -1.22 0.86 -2.31; Al -2.36 1.67 0.02; Al 2.36 -1.67 0.02; Al -1.23 -1.74 -2.26; Al 1.23 1.74 -2.26"}}, {"site_under_the_outermost_atoms_Å": 2.2, "the_guest_lies": "in the site", "formation_energy_eV": {"rev-vdW-DF2": 3.01, "RPBE": 2.94, "BEEF-vdW": 2.98, "r²SCAN+rVV10": 3.32, "range": "0.38 eV, 12% of their mean size", "signs": "agree"}, "energy_over_that_at_4.4_Å_eV": {"rev-vdW-DF2": -0.36, "RPBE": -0.35, "BEEF-vdW": -0.33, "r²SCAN+rVV10": -0.42, "range": "0.09 eV, 25% of their mean size", "signs": "agree"}, "in_rev-vdW-DF2": {"move_off_the_site_Å": 0.04, "height_over_the_clean_face's_outermost_atoms_Å": -2.21, "nearest_neighbours_Å": {"Ir": [2.56, 2.56, 2.63, 2.63, 2.63, 2.63, 2.71, 2.71], "Al": [2.97, 2.97, 3.01, 3.01, 3.03, 3.03]}, "bader_charge_e": -0.06, "largest_move_of_a_film_atom_Å": 0.1, "it_and_its_neighbours_Å": "Rh 0.00 0.00 -2.21; Ir -1.28 0.91 -0.18; Ir 1.28 -0.90 -0.18; Ir -0.01 2.63 -2.32; Ir 2.48 0.87 -2.32; Ir 0.01 -2.63 -2.32; Ir -2.48 -0.87 -2.32; Ir -1.24 0.88 -4.45; Ir 1.24 -0.88 -4.45; Al 2.42 -1.71 -2.24; Al -2.42 1.71 -2.24; Al 1.21 1.72 -4.36; Al -1.21 -1.72 -4.36; Al -1.22 -1.73 -0.04; Al 1.22 1.73 -0.04"}}, {"site_under_the_outermost_atoms_Å": 4.4, "the_guest_lies": "in the site", "formation_energy_eV": {"rev-vdW-DF2": 3.38, "RPBE": 3.29, "BEEF-vdW": 3.31, "r²SCAN+rVV10": 3.74, "range": "0.45 eV, 13% of their mean size", "signs": "agree"}, "in_rev-vdW-DF2": {"move_off_the_site_Å": 0.02, "height_over_the_clean_face's_outermost_atoms_Å": -4.38, "nearest_neighbours_Å": {"Ir": [2.61, 2.61, 2.64, 2.64, 2.64, 2.64, 2.66, 2.66], "Al": [2.96, 2.96, 2.99, 2.99, 3.01, 3.01]}, "bader_charge_e": -0.1, "largest_move_of_a_film_atom_Å": 0.08, "it_and_its_neighbours_Å": "Rh 0.00 0.00 -4.38; Ir 1.25 -0.88 -2.27; Ir -1.25 0.88 -2.27; Ir 0.00 2.64 -4.40; Ir -2.49 -0.88 -4.40; Ir 2.49 0.88 -4.40; Ir 0.00 -2.64 -4.40; Ir -1.25 0.88 -6.56; Ir 1.25 -0.88 -6.56; Al -2.42 1.71 -4.37; Al 2.42 -1.71 -4.37; Al 1.21 1.72 -6.51; Al -1.21 -1.72 -6.51; Al 1.22 1.72 -2.23; Al -1.22 -1.72 -2.23"}}], "run_times": ["rev-vdW-DF2 single points on a crystal at several volumes in VASP, 3 runs (1 to 2 atoms): 361 to 395 s each on 16 vCPUs (AMD EPYC).", "RPBE single points on a crystal at several volumes in VASP, 3 runs (1 to 2 atoms): 19 to 28 s each on 16 vCPUs (AMD EPYC, Intel Xeon).", "BEEF-vdW single points on a crystal at several volumes in VASP, 3 runs (1 to 2 atoms): 242 to 438 s each on 16 vCPUs (AMD EPYC, Intel Xeon).", "r²SCAN+rVV10 single points on a crystal at several volumes in VASP, 3 runs (1 to 2 atoms): 82 to 107 s each on 16 vCPUs (AMD EPYC).", "a search with the learned potential PET-MAD, 4 runs (48 atoms): 30 to 52 s each on 16 vCPUs (AMD EPYC, Intel Xeon).", "rev-vdW-DF2 relaxation of a slab in VASP, with the learned potential PET-MAD choosing the steps, 5 runs (48 atoms): 296 to 588 s each on 16 vCPUs (AMD EPYC, Intel Xeon).", "rev-vdW-DF2 single point on a slab in VASP, with Bader's charges by critic2, 4 runs (48 atoms): 316 to 360 s each on 16 vCPUs (AMD EPYC, Intel Xeon).", "RPBE, BEEF-vdW and r²SCAN+rVV10 single points on a slab in VASP, 4 runs (48 atoms): 964 to 1,588 s each on 16 vCPUs (AMD EPYC).", "rev-vdW-DF2 test for spin in VASP, 4 runs (48 atoms): 422 to 706 s each on 16 vCPUs (AMD EPYC, Intel Xeon)."]}